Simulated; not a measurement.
{"formula": "Bi2MnTe4", "space_group": "R-3m", "property": "lattice thermal conductivity", "of": {"temperature_K": 600}, "method": {"name": "the phonons' Boltzmann equation with three-phonon, four-phonon and isotope scattering but none by spins, and wave-like tunnelling between branches, on forces from r²SCAN+rVV10", "program": "The DFT code, phono3py 4.13 and FourPhonon 1.3, with our own scripts for the force constants", "known_error": "In our tests near 300 K, some in PBEsol, crystals that were too anharmonic for this method or had imaginary modes came out at 0.3 to 4 times the measured value."}, "notes": ["The forces are those of the antiferromagnetic state that was calculated, at 0 K. Heat that the spins carry is left out, and so is their scattering of phonons. That scattering would lower the lattice's part, above all where the spins are disordered. In our test at 300 K, MnF₂, MnO and MnTe, and NiO and Fe₂O₃ with a U, came out at 0.7 to 1.4 times their measured conductivities, but Cr₂O₃ at 3.4 times.", "An element's sites are numbered in the order in which the structure lists them.", "Wavevectors q are in the reciprocal axes of the conventional cell.", "The vibrations are calculated without spin–orbit coupling, which can shift them with such heavy atoms.", "The remaining notes are on the crystal's structure and ground state.", "Without spin–orbit coupling, the gap in r²SCAN+rVV10 of a compound of Pb, Bi or Po can be far wider than the real one, as it is in PbTe and Bi₂Te₃.", "With spin–orbit coupling a gap in r²SCAN+rVV10 is usually too narrow, so it needn't be nearer the real one than the gap without.", "r²SCAN+rVV10 can choose the wrong magnetic order, or give one to a crystal that really has none."], "caution": "Some of these results are doubtful; see the notes after them.", "values": {"conductivity_W_per_m_K": null}, "structure": {"cell": {"a": 4.314, "c": 41.632}, "sites": [["Bi", "6c", 0, 0, 0.4218], ["Mn", "3a", 0, 0, 0], ["Te", "6c", 0, 0, 0.1301], ["Te", "6c", 0, 0, 0.2962]], "relaxed_in": "r²SCAN+rVV10", "starting_structure": "a measured one from the Crystallography Open Database"}, "ground_state": {"method": "r²SCAN+rVV10", "program": "dft", "energy_above_hull_meV_per_atom": 12, "magnetic_order": "antiferromagnetic"}, "notes_on_the_results": {"notes": ["The conductivity isn't settled, since in displacements as large as thermal motion's at 600 K the cubic forces are 31.0% of the harmonic ones, and we trust force constants of the lattice at rest only up to 30%. Its phonons' widths are on average 7.0% of their frequencies. The fitted force constants give no imaginary phonon.", "Much of the heat would pass by tunnelling between modes, which this method overestimates in a crystal of weakly bound layers, chains or molecules. The solution itself came to 0.74 W/(m K), as a mean over directions. That and the figures below may be far off, and count as no values. In our tests, crystals that were too anharmonic mostly came out at 0.4 to 0.9 times their measured conductivities, but CuI at 4 times. The force constants were fitted to the forces in 56 randomly displaced supercells, without the long-range forces of Born charges, which couldn't be calculated.", "By direction, the solution came to 0.91 W/(m K) in the plane of a and b, and 0.40 along c. The lowest isn't settled, since much of it is tunnelling between modes, which this method overestimates across weakly bound layers or chains.", "The heat capacity is 1.29 MJ/(m³ K). In displacements as large as classical thermal motion's, the cubic forces are 31% of the harmonic ones. The strongest bonds set that figure, which says little of a loosely held atom. Over all the modes, most of which carry little heat, the phonons' widths are on average 7.0% of their frequencies, and would be 4.5% without four-phonon scattering. Four-phonon collisions make 15% of the scattering of those that carry the heat.", "Half of the heat is carried by phonons below 30 cm⁻¹, and nine tenths below 76, in a spectrum that reaches 159. Half is carried by free paths of over 7.9 nm, in modes that hold 1.8% of the heat capacity. Half is carried by phonons that are faster than 1.2 km/s, and half by those that live longer than 6.0 ps. These medians follow whichever modes still carry the heat, so more scattering can raise them.", "By frequency, in steps of 20 cm⁻¹ from zero, the shares of the heat are 26, 38, 22, 5, 4 and 3%, with 2% above 120. By branch, counted from the lowest at each wavevector, the first 6 carry 28, 18, 22, 7, 6 and 6%, and the other 15 together 13%.", "These are the 8 modes with the largest shares of the heat on this mesh of 1,521 wavevectors, each with its number of equivalent wavevectors, its frequency, speed and lifetime, and their joint share: branch 3 at q = (0, 1/13, 1/3), ×6, 21 cm⁻¹, 2.9 km/s, 13 ps, 2.7%; branch 3 at q = (0, 0, 1/3), ×2, 6 cm⁻¹, 2.2 km/s, 180 ps, 2.6%; branch 3 at q = (1/13, 0, 0), ×6, 22 cm⁻¹, 3.0 km/s, 8.2 ps, 2.1%; branch 1 at q = (1/13, 0, 1/3), ×6, 11 cm⁻¹, 1.5 km/s, 36 ps, 1.9%; branch 3 at q = (0, 1/13, 2/3), ×6, 22 cm⁻¹, 2.4 km/s, 17 ps, 1.9%; branch 1 at q = (1/13, 0, 0), ×6, 11 cm⁻¹, 1.8 km/s, 20 ps, 1.8%; branch 2 at q = (1/13, 0, 1/3), ×6, 11 cm⁻¹, 1.6 km/s, 28 ps, 1.7%; branch 1 at q = (1/13, 1/13, 1/3), ×12, 17 cm⁻¹, 1.5 km/s, 24 ps, 1.7%. The modes nearest Γ also stand for the longer waves that the mesh misses, so their shares, and those of the lowest frequencies, depend on the mesh. The four-phonon rates are sampled at random, so the lifetime and share of a mode that is scattered mostly that way can be far off.", "It would be 17% higher without four-phonon scattering, the same with one isotope of each element, and 1% lower by relaxation times, which treat every collision as resisting the flow. Tunnelling between modes gives 23% of it, or 0.17 W/(m K), which is left out of the shares of the heat above. Our own correction for the longest sound waves, which phono3py's mesh samples poorly, gives 4% of the conductivity. In grains of 100 nm, whose walls scatter every phonon, it is 0.65 W/(m K), or 88% as much. Of the heat in those grains, tunnelling aside, half is carried below 34 cm⁻¹ and nine tenths below 85, and the lowest three branches carry 62%. Tunnelling isn't calculated again for the mean values without four-phonon scattering, with one isotope of each element and in grains, but is held at 0.17 W/(m K).", "By the fitted force constants, the lowest optical mode at Γ is 29 cm⁻¹, moving the atoms mostly perpendicular to c, with 66% of its kinetic energy on Bi and 34% on Te (28% on Te1); and the lowest mode of the waves that double the cell, at q = (0, 0, 3/2), is 14 cm⁻¹, moving the atoms mostly perpendicular to c, with 48% of its kinetic energy on Bi and 46% on Te (23% on Te2 and 23% on Te1). Under 40 cm⁻¹ the fit can be off by tens of cm⁻¹, and can hide a weak instability.", "At 600 K its phonons are strongly damped. Heat then also shifts their frequencies, which is left out, and can change the value by a third or more.", "A separate calculation of its harmonic spectrum, by frozen waves, found no imaginary mode at its own wavevectors."]}, "run_times": {"this_property": ["Drawing of randomly displaced supercells: 1 s on 4 vCPUs (Intel Xeon).", "r²SCAN+rVV10 single point, 60 runs (spin-polarised): from 31 s (42 atoms, 8 k-points) to 2.2 min (70 atoms, 12 k-points) on 16 vCPUs (AMD EPYC), summing to 57 min.", "PBEsol+U single point (14 atoms, 49 k-points, spin-polarised): 32 s on 4 vCPUs (Intel Xeon).", "PBEsol+U single point (14 atoms, 200 k-points, spin-polarised): 9 s on 16 vCPUs (AMD EPYC).", "PBEsol+U relaxation, 2 runs (14 atoms, spin-polarised): 10 s (49 k-points, 7 steps) and 11 s (100 k-points, 3 steps) on 16 vCPUs.", "PBEsol+U single point with band energies, 2 runs (14 atoms, 100 k-points, spin-polarised): 12 s (bands at 26 k-points) and 24 s (bands at 58 k-points) on 16 vCPUs.", "PBEsol+U DFPT permittivity and Born charges with their ground state, 2 runs (14 atoms, spin-polarised): 29 min (100 k-points, 576-point k-mesh for the field's response in a reduced basis) and 40 min (392 k-points, 504-point k-mesh for the field's response in a reduced basis) on 32 vCPUs (Intel Xeon).", "phono3py and FourPhonon, phonon Boltzmann transport with three-phonon scattering and randomly sampled four-phonon processes, after a fit of force constants to given forces (7 atoms, 1,521 three-phonon q-points): 2.9 min on 16 vCPUs (AMD EPYC).", "Together these used 53 vCPU-hours."]}}